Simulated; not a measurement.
{"formula": "Ag5Au2Zn4", "space_group": "C2/m", "property": "electric field gradients and quadrupole couplings", "method": {"name": "r²SCAN", "program": "dft", "known_error": "These runs use's own PAW data, which differ from the ground state's."}, "notes": ["The gradients are for atoms at rest. Vzz is the tensor's principal value of largest size. A coupling is the size of eQVzz/h, for the isotope's tabulated quadrupole moment Q (Stone, IAEA, INDC(NDS)-0833, 2021). A site's number counts its element's sites in the structure's order.", "Spin–orbit coupling is left out, which can move the gradients at and beside Au. In our tests it moved some heavy elements' by next to nothing, and Bi's in Bi₂Se₃ by over half."], "caution": "Some of these results are doubtful; see the notes after them.", "values": {"sites": {"Ag1": {"Vzz_1e21_V_per_m2": 5.23, "asymmetry": 0.41}, "Ag2": {"Vzz_1e21_V_per_m2": -2.81, "asymmetry": 0.63}, "Ag3": {"Vzz_1e21_V_per_m2": 3.29, "asymmetry": 0.23}, "Au": {"Vzz_1e21_V_per_m2": -6.22, "asymmetry": 0.3, "Vzz_axis": "at 71° to its shortest bond (to Zn)", "isotope": "197Au", "quadrupole_coupling_size_MHz": 82.2, "highest_NQR_line_MHz": 41.7}, "Zn1": {"Vzz_1e21_V_per_m2": -1.22, "asymmetry": 0.18, "isotope": "67Zn", "quadrupole_coupling_size_MHz": 3.61, "highest_NQR_line_MHz": 1.08}, "Zn2": {"Vzz_1e21_V_per_m2": 1.87, "asymmetry": 0.34, "isotope": "67Zn", "quadrupole_coupling_size_MHz": 5.52, "highest_NQR_line_MHz": 1.62}}}, "structure": {"cell": {"a": 9.205, "b": 4.047, "c": 9.694, "beta": 101.3}, "sites": [["Ag", "2a", 0, 0, 0], ["Ag", "4i", 0.2851, 0, 0.9062], ["Ag", "4i", 0.3584, 0, 0.5508], ["Au", "4i", 0.0782, 0, 0.6487], ["Zn", "4i", 0.1901, 0, 0.2755], ["Zn", "4i", 0.4447, 0, 0.1774]], "relaxed_in": "r²SCAN", "starting_structure": "a calculated one from the Alexandria database"}, "ground_state": {"method": "r²SCAN", "program": "dft", "energy_above_hull_meV_per_atom": 27, "magnetic_order": "none"}, "notes_on_the_results": {"notes": ["At Au, a coarser mesh of k-points changes the gradient by 8%.", "By Löwdin's projections in the DFT code, Au's d orbitals hold 9.79 electrons, and dxy + dx²−y² − (dxz + dyz)/2 − dz² is 0.00, with z along the axis of Vzz. These counts move charge from anions to cations, so they compare only between sites with like neighbours, and to about 0.03 electron. A positive imbalance makes Vzz more positive, but uneven p orbitals, which aren't counted, often outweigh it.", "The gradient at Au is less sure than the known error says. Those of linear gold(I) were 11 to 38% too small, and those of square-planar gold(III) up to 1.9 mm/s off, most of all where the measured one is near zero.", "At Ag1, Ag2, Ag3, Zn1 and Zn2, a coarser mesh of k-points may change the gradient by up to a quarter, or by 0.04 × 10²¹ V/m² where it is small."]}, "run_times": {"this_property": ["r²SCAN single point with electric field gradients (11 atoms, 1,152 k-points): 54 s on 16 vCPUs (Intel Xeon).", "r²SCAN single point with electric field gradients on a coarser k-mesh as a check (11 atoms, 540 k-points): 2.1 min on 4 vCPUs (Intel Xeon).", "r²SCAN single point (11 atoms, 576 k-points): 23 s on 16 vCPUs (AMD EPYC).", "Together these used 29 vCPU-minutes."]}}